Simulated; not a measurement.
{"film": "amorphous In–Ga–Zn oxide (In:Ga:Zn = 10:1:1)", "defect": "an added water molecule", "series": "Water molecules in amorphous In–Ga–Zn oxide (In:Ga:Zn = 10:1:1), from site to site", "method": "Plane-wave PAW DFT in our DFT code, at the one k-point (¼, ¼, ¼) and at the film's own fixed lattice. r²SCAN found the structures, with the middle of a smooth cutoff at 330 eV in the searches and then at 540 eV. HSE06, DD-PBE0 and HISS are single points at those structures, at 510 eV. DD-PBE0 has 1/ε∞ = 0.25 of exact exchange, by the film's calculated ε∞, and HISS is a double range-separated hybrid. An even number of electrons was relaxed without spin, and then tested for a lower magnetic state in r²SCAN, but not in the hybrids. \"HSE06, relaxed\" is no single point, but has each structure converged again in HSE06. At each charge DFT relaxed starting structures about the site. Where a first round of those gave a form of the wanted sort, with an even number of electrons, a learned potential proposed more. The lowest form of that sort was taken, which needn't be the lowest in the cell. Where hops were searched, it then settled, step by step, into any lower minimum that it reaches with its charge kept, either over less than 0.2 eV or, if that minimum is no hop away, by a way no higher than its lowest hop. The film wasn't annealed about it. Only the neutral molecule was searched, whole or split into two hydroxyls. For those, each H in turn was also tried on every O within 6 Å of the chosen one, so they needn't be neighbours. The first starts lay within about 3.5 Å of the chosen O, and were followed wherever they relaxed to. No dispersion correction was added, which would lower a molecule's energy in the film. Its turning and rattling are treated as harmonic vibrations, which is crude in a wide void. A formation energy counts from the free molecule at rest. The edges are from a 2×2×2 mesh through Γ. Electrons that spread over more than a quarter of the atoms are the band's, and give no value. Atoms' charges and spins, lengths and harmonic wavenumbers are r²SCAN's, the last with all but the defect's own atoms held. A free energy adds the ideal gases, those atoms' modes and an O₂'s spin states, less the chosen O's three modes for each O of the film that those atoms include or replace, and no other change in the film's vibrations or edges. To see whether the glass itself had relaxed, each of r²SCAN's forms was undone and relaxed, which can miss a gain. A form one hop away wasn't, and may include one. It's the end of a hop that was recorded, and others may end lower. In, Ga and Zn count as bonded to O, F or N within 2.65, 2.35 and 2.5 Å, and to Cl within 0.35 more. Two anions are bonded within 2.1 Å, or 2.3 with Cl. A metal's count of O leaves out an added O₂. Its bond to O is broken or made if it passes that length by 0.15 Å on both sides. Coordinates are in Å from the middle of the defect's anions, or from the O that has most of a lone hole, as are a form's distances to the chosen site and to other forms. The film's change leaves out any atom that is added or taken out, with its bonds.", "film's_making": "The film is modelled by 7 cubic, periodic and stoichiometric cells of 177 atoms, with no surface and no hydrogen of their own. A learned potential cooled each from a melt, at 30 K/ps from 1,900 to 700 K, at no pressure. Most compositions were cooled more slowly, but those like this one then tend to crystallise. 1 more of this film's cells was dropped for beginning to crystallise. r²SCAN relaxed the cells to zero pressure, though a cube keeps a shear stress of about 1 GPa, and aged them: it put a vacancy (neutral, and +2) or a proton at each O, or a hydride beside each metal atom, relaxed, undid that and relaxed again, and kept any form that was over 0.04 eV lower with no O–O or metal–metal bond. A wider search can still find lower ones. A sputtered or ALD film isn't made so, and its structure may differ.", "known_errors": "At 30 sites of ten such defects in three compositions, r²SCAN's search was repeated with up to twice the starts and other random shakes. Of their 55 forms, 51 kept their energy within 0.05 eV. The other four differed by 0.3 to 0.5 eV (20 to 35% of r²SCAN's mean gap), two each way, so a search can miss a lower form. In cells four times as large, relaxed again in r²SCAN at the lower cutoff and with no new search, 55 formation energies moved by 0.13 eV, and 39 levels by 0.12 (root mean squares; both about 9% of that gap). Those of charged added O, of two holes and of two trapped electrons moved by up to 0.5. At the same structures, 16 r²SCAN levels differed in VASP by 0.04 eV, and 47 formation energies by 0.08 (root mean squares; 3 and 6% of that gap).", "lab_check": "No energy or level of this defect in an amorphous film was compared with a measurement, so those and their trends with composition are unchecked. In crystals, the enthalpies of making Zn(OH)₂, GaOOH and In(OH)₃ from their metals' oxides and water vapour were compared with measured ones, at 298 K and with r²SCAN's harmonic modes. HSE06's were 20% off (0.14 eV for each H₂O; a root mean square), within our bar of 0.2 eV, DD-PBE0's 19%, HISS's 18% and r²SCAN's 6%. HSE06's changes between metals were off by 97% of the measured changes (0.2 eV), which misses our bar of 50%, mostly as it binds GaOOH's water too weakly. The other hybrids' were about as far off, and r²SCAN's by 25%.", "cell": {"atoms": "In60 Ga6 Zn6 O105", "side_Å": 13.43, "film's_density_g/cm³": 6.57}, "site": "cell 7, site 142, an O that was chosen beside its cell's widest void", "cell's_gap_eV": {"r²SCAN": 1.16, "HISS": 3.02}, "charges": [{"charge": "0", "starting_structures": "178", "it_is": "two hydroxyls", "its_anions": [{"atom": "O", "its_metals_(and_how_many_O_each_has)": "In at 2.18 Å (5 O), In at 2.29 Å (6 O), In at 2.45 Å (6 O)", "Bader_charge_e": -1.28}, {"atom": "O", "its_metals_(and_how_many_O_each_has)": "Zn at 2.07 Å (5 O), In at 2.29 Å (6 O), In at 2.44 Å (6 O)", "Bader_charge_e": -1.27}], "hydrogen": [{"nearest_O_Å": 0.971, "next_O_Å": 2.21, "between_those_O_Å": 3.01, "nearest_O's_metals": "Zn at 2.07 Å (5 O), In at 2.29 Å (6 O), In at 2.44 Å (6 O)", "other_H_Å": 7.503, "Bader_charge_e": 0.59}, {"nearest_O_Å": 0.971, "next_O_Å": 2.58, "between_those_O_Å": 3.03, "nearest_O's_metals": "In at 2.18 Å (5 O), In at 2.29 Å (6 O), In at 2.45 Å (6 O)", "other_H_Å": 7.503, "Bader_charge_e": 0.59}], "from_the_chosen_site_Å": 1.39, "film's_change": {"furthest_move": "Ga by 0.96 Å", "move_over_0.5_Å": "1 Ga, 1 O and 1 Zn", "bonds_broken": "1 Ga–O", "bonds_made": "1 In–O and 1 Ga–O"}, "its_own_atoms'_wavenumbers_cm⁻¹": [3675, 3649, 840, 817, 685, 632, 418, 350, 339, 297, 265, 176], "formation_energy_eV": {"r²SCAN": -1.52}, "to_add_for_a_free_energy_eV": {"against": "0.01 bar of H₂O", "100 °C": 0.82}, "lowest_form_of_the_other_sort": {"it_is": "a whole molecule", "its_anions": [{"atom": "O", "its_metals_(and_how_many_O_each_has)": "Zn at 2.18 Å (5 O), In at 2.47 Å (6 O)", "Bader_charge_e": -1.29}], "hydrogen": [{"nearest_O_Å": 0.989, "next_O_Å": 1.77, "between_those_O_Å": 2.69, "nearest_O's_metals": "Zn at 2.18 Å (5 O), In at 2.47 Å (6 O)", "other_H_Å": 1.62, "Bader_charge_e": 0.63}, {"nearest_O_Å": 0.998, "next_O_Å": 1.73, "between_those_O_Å": 2.7, "nearest_O's_metals": "Zn at 2.18 Å (5 O), In at 2.47 Å (6 O)", "other_H_Å": 1.62, "Bader_charge_e": 0.63}], "from_the_chosen_site_Å": 3.03, "film's_change": {"furthest_move": "O by 0.30 Å"}, "atoms_within_3.5_Å_xyz": "O 0.00 0.00 0.00; H -0.02 0.99 -0.03; H -0.79 -0.36 -0.49; Zn 1.89 -0.24 -1.06; In 0.48 -1.55 1.86; O 1.69 -2.02 0.23; O 0.75 2.57 0.20; O -2.39 -0.87 -0.90; O -0.78 1.77 -2.13; O 1.06 -1.19 -2.50; O 0.20 0.18 3.00; O -2.41 1.64 1.03; In -2.80 -0.43 1.24; O -1.53 -2.07 1.78; In 0.18 2.30 2.28; O 3.31 0.30 0.05; In -2.42 0.52 -2.43", "its_own_atoms'_wavenumbers_cm⁻¹": [3272, 3075, 1548, 961, 866, 649, 351, 257, 146], "formation_energy_eV": {"r²SCAN": -0.76, "HISS": -0.59}, "to_add_for_a_free_energy_eV": {"against": "0.01 bar of H₂O", "100 °C": 0.83}}}], "two_hydroxyls_over_the_whole_molecule_eV": {"r²SCAN": -0.76, "HISS": -0.81}, "notes": ["At charge 0, the film doesn't go back once the defect is undone, but in r²SCAN stays 0.31 eV over where it began.", "In the form of the other sort, relaxing in HSE06 led to another structure, with a move of 0.6 Å, so that has no value.", "HSE06's relaxation of the perfect film moved an atom by 0.6 Å, so its formation energies may include a change of the film's own."], "note_on_the_runs": "A run of rough relaxations has up to four, with the time of all and the steps of the longest.", "run_times": ["rough r²SCAN relaxations of a search, in our DFT code, 49 runs (177 to 180 atoms): 110 to 2,840 s each on 4 vCPUs (AMD EPYC, Intel Xeon).", "relaxations with a learned potential, and not DFT (180 atoms): 9 s on one shared H100.", "r²SCAN relaxation and single point, in our DFT code, 3 runs (177 to 180 atoms): 300 to 956 s each on 8 vCPUs (AMD EPYC, Intel Xeon).", "single points in HSE06, DD-PBE0, HISS, with the search for lower states, in our DFT code, 2 runs (180 atoms): 40 to 57 s each on one H100.", "HSE06 relaxation and single point, in our DFT code, 2 runs (180 atoms): 27 to 33 s each on one H100.", "r²SCAN force constants by finite differences, in our DFT code, 3 runs (177 to 180 atoms): 363 to 1,079 s each on 8 vCPUs (AMD EPYC, AMD EPYC 9755).", "the molecule H₂O in each method, with its modes, in our DFT code (3 atoms): 188 s on 8 vCPUs (AMD EPYC).", "rough r²SCAN relaxations of a search, in our DFT code (177 atoms): 9 s on one H200.", "r²SCAN relaxation and single point, in our DFT code (177 atoms): 16 s on one H200.", "single points in HSE06, DD-PBE0, HISS, with the search for lower states, in our DFT code (177 atoms): 48 s on one H200.", "HSE06 relaxation and single point, in our DFT code (177 atoms): 28 s on one H200.", "single points in r²SCAN, HSE06, DD-PBE0, HISS, with the search for lower states, in our DFT code (177 atoms): 148 s on one H200.", "single points in HSE06, with the search for lower states, in our DFT code (177 atoms): 44 s on one H200."]}